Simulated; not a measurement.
{"formula": "Y3NiTe", "space_group": "C2/m", "property": "altermagnetism and spin splitting", "method": {"name": "r²SCAN+rVV10", "program": "dft", "known_error": "Its classing of a given order agreed with a second analysis for all 137 antiferromagnets in our tests, so it is as sure as the calculated order and structure."}, "notes": ["The values leave out spin–orbit coupling."], "caution": "The crystal's structure or ground state is in some doubt; see the notes after the results.", "structure": {"cell": {"a": 15.402, "b": 3.959, "c": 8.432, "beta": 91.91}, "sites": [["Y", "4i", 0.0405, 0, 0.2107], ["Y", "4i", 0.2548, 0, 0.7762], ["Y", "4i", 0.3931, 0, 0.4574], ["Ni", "4i", 0.2047, 0, 0.4283], ["Te", "4i", 0.3861, 0, 0.0709]], "relaxed_in": "r²SCAN+rVV10", "starting_structure": "a calculated one from the Alexandria database"}, "values": {"is_altermagnet": false}, "ground_state": {"method": "r²SCAN+rVV10", "program": "dft", "energy_above_hull_meV_per_atom": 35, "magnetic_order": "antiferromagnetic", "kind_of_order_is_decided_in_this_method": false}, "notes_on_the_results": {"notes": ["In the calculated order, spins are parallel out to 3.96 Å, and opposed in all of the Y1–Y1 pairs at 5.08 Å and in none at 5.44 Å. An element's sites are numbered as they come in the structure. The real crystal's pattern can be another.", "It isn't an altermagnet, since a translation takes one spin's atoms to the other's, which makes the two spins' bands the same at every k-point. None of the orders that were searched is one.", "The remaining notes are on the crystal's structure and ground state.", "The magnetic order is undecided, since the lowest states are too close to rank with confidence. DFT often gives a metal weak moments that the real one lacks, so this one's may not be real."]}}